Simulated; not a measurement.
{"fragment": "MoH2Cp2", "formula": "MoC10H12", "covered_by": "Cl*, 10 in the cell, or 6.1 a nm²", "abbreviations": {"Cp": "cyclopentadienyl, C5H5"}, "face": "tetragonal MoSi₂(112)", "about": "Part of a network of reactions for the thermal atomic layer deposition of MoSi2 on itself. The slab was cut from the crystal at rev-vdW-DF2's lattice (a = 3.215, c = 7.867 Å), and is 8.3 Å thick, with its lowest 57% of atoms held and Si outermost. In rev-vdW-DF2 it had the lowest surface energy of 19 endings of 9 low-index faces that aren't polar, each in its smallest cell, at chemical potentials midway between those of the film's equilibria with its two neighbouring solids. In rev-vdW-DF2's tests of this slab with Cl, CO and an adatom, a finer k-mesh than the energies' moved an energy of adsorption by up to 0.02 eV (1.8%), a wider cell (where the site was the same) by 0.03 eV (2.3%), and more held layers by 0.09 eV (7.4%), where the percentages are of those energies' mean size. Its outer atoms shift off their symmetric places, in patterns that lie within 0.02 eV a cell of one another. The film is taken to be this form of the crystal, though it may grow in another, or be amorphous.", "method": "Plane-wave PAW DFT in our DFT code. rev-vdW-DF2 made the structures and vibrations, from starts that learned potentials proposed, and r²SCAN+rVV10, optB88-vdW and RPBE are single points on those structures. optB88-vdW is close kin to rev-vdW-DF2, so their agreement shows little. RPBE has no dispersion, so it binds large fragments too weakly, to the slab and to each other. A star marks what is adsorbed. Energies are electronic, with no zero-point energy unless they say so. PET-MAD ran with D3 dispersion. The slab is Mo32Si80, with its lowest 64 atoms held, in a cell of 1.65 nm² by 30 Å, with a dipole correction. Its k-mesh is 2×2 shifted for structures and 2×2 shifted for energies, which are extrapolated from a Gaussian smearing of 0.2 eV. Each energy had a search for lower electronic states. rev-vdW-DF2's also tested for a magnet, and the other methods have spin only where it found one. In a bond or a structure the slab's atoms are marked (s) and the layer's (l), and z is from the slab's highest atom under the layer alone. Atoms count as bonded within 1.22 times the sum of their covalent radii plus 0.1 Å, and hollows of different stacking aren't told apart. Wavenumbers are with the slab held still, so by the reduced mass the stretch of a bond to one of its atoms is too low, by up to about half where that atom is much the lighter. The layer is held still too, so the stretch of a heavy atom's bond to one of its light atoms can be several times too low. The layer's copies are spectators, and whatever the equation names is added to them. Every structure has that same count, which stay whole on the slab but are arranged anew, and its energy is taken against the layer alone, as its own search arranged it, which needn't be the lowest way. What is added can squeeze the spectators into the rest of a small cell, which can cost more than on a wide face at this coverage. Only a metal atom that is added, bare or in a complex, may bond to spectators, and not if one of its ligands is their like. Any other bond to one counts as another species, and so as another step. Whether such a layer would form, or last at a process's temperature, isn't tested here.", "the_layer_alone_in_rev-vdW-DF2": {"copies_by_their_bonds": {"Cl to 1 Si": 8, "Cl to 1 Mo and 1 Si": 2}, "it_rebuilds_the_face": "It moves atoms of the slab by up to about 1.4 Å."}, "known_errors": ["Against 9 binding energies of H, O and small molecules on Ru, Rh and Ir, derived from measurements, the mean absolute error was 0.33 eV (29% of the mean size) in rev-vdW-DF2, 0.49 (43%) in r²SCAN+rVV10, 0.33 (29%) in optB88-vdW and 0.29 (25%) in RPBE. In rev-vdW-DF2, all of them were too strong. RPBE's error is mostly that of NH₃ and two alkanes, which it binds too weakly or not at all. In rev-vdW-DF2, 7 differences between them of over 0.2 eV (0.61 on average) were 25% off, and 100% had the right sign. So rev-vdW-DF2 missed our pass mark (0.2 eV and 25%, with differences under 50% off and 85% right in sign). Trends between faces are barely tested. No measured case had a halogen, a precursor or a large ligand, or was on Mo or a compound.", "In all 26 whole reactions that were checked against tabulated enthalpies (of metal halides, carbonyls and RuO₄), all four methods put the way from the gaseous precursor to the film too far uphill, by a mean 1.6 to 1.9 eV a molecule (47% to 57% of the mean size). Their spread doesn't show this error, and how it's shared among the steps is unknown.", "That check is of clean faces. Among spectators only two values were checked, water's binding among O on Ru and CO's barrier to burning among O on Rh (with 0.44 of a layer, against the measured 0.5), and the mean absolute error was 0.18 eV (20% of the mean size) in rev-vdW-DF2, 0.33 (37%) in r²SCAN+rVV10, 0.18 (21%) in optB88-vdW and 0.27 (30%) in RPBE. These are too few for a pass.", "A lower arrangement may exist. A fragment that is no step's reactant has seldom had such a start.", "Of 161 random states and tops on covered faces, a search twice as long from another seed found one lower by over 0.1 eV for 29 (18%), by 1.12 eV at most, and only a higher one for 25. It found one for 1 of the 2 that had none.", "In 14 random cases with no spin in the narrower cells, VASP's r²SCAN+rVV10 gave the saddles' heights over their two ends within 0.008 eV of this program's on average (1.0% of their mean size), and 0.04 eV at worst."], "search": "The learned potential PET-MAD relaxed 112 starts, and then 96 changes to the lowest. The starts brought the free molecule down onto the layer or into a hole in it, or took its poses from the clean face, so a lower form may lie behind a barrier. Some were set aside, as one of the slab's atoms left its site (3 starts). Another learned potential relaxed the lowest again. DFT relaxed 6 of the proposed structures.", "reaction": "MoH2Cp2(g) → MoH2Cp2*", "its_energy_eV": {"covered": {"rev-vdW-DF2": -0.9, "r²SCAN+rVV10": -1.03, "optB88-vdW": -1.1, "RPBE": -0.14, "range": "0.96 eV, 121% of their mean size (0.20 eV without RPBE)", "signs": "agree"}, "clean": {"rev-vdW-DF2": -1.34, "r²SCAN+rVV10": -1.46, "optB88-vdW": -1.41, "RPBE": -0.1}}, "rise_from_the_clean_face_eV": {"rev-vdW-DF2": 0.44, "r²SCAN+rVV10": 0.43, "optB88-vdW": 0.31, "RPBE": -0.04, "range": "0.48 eV, 157% of their mean size (0.13 eV without RPBE)", "signs": "differ, but only by RPBE's"}, "entrance": "PET-MAD pressed the molecule through the layer onto the slab and lifted it off in several ways, and DFT relaxed only the highest point of the lowest one or two, with the height of its centre held and springs that keep its bonds from stretching far, which can raise it. A point whose layer then moved by over 0.8 Å is passed over, so the easiest way in may be lower. It lay 2.7 Å from the slab, and at 0.05 eV against the free molecule in rev-vdW-DF2. So no clear barrier over the gas was seen, but the potential may hide one further in. In rev-vdW-DF2 it takes 0.6 eV/Å to hold it there, so it's on a steep slope, and the top lies elsewhere. The layer moved by up to 0.5 Å in that relaxation, so a point further in may lie higher.", "in_rev-vdW-DF2": {"bonded": "it lies clear of the slab", "bonded_on_the_clean_face": "Mo to 1 Si; H to 1 Si", "bonds_to_the_slab_Å": "none, and the nearest contact is 3.72 Å", "own_bonds_Å": {"Mo1–C2": 2.31, "Mo1–C4": 2.33, "C2–C4": 1.42, "Mo1–C6": 2.33, "C4–C6": 1.43, "Mo1–C8": 2.31, "C6–C8": 1.42, "Mo1–C10": 2.29, "C2–C10": 1.43, "C8–C10": 1.43, "Mo1–C12": 2.31, "Mo1–C14": 2.29, "C12–C14": 1.43, "Mo1–C16": 2.31, "C14–C16": 1.43, "Mo1–C18": 2.33, "C16–C18": 1.42, "Mo1–C20": 2.33, "C12–C20": 1.43, "C18–C20": 1.43, "Mo1–H22": 1.69, "Mo1–H23": 1.69}, "bader_charge_e": 0.47, "bader_charges_e": {"Mo1": 1.34, "C2": -0.13, "C4": -0.1, "C6": -0.1, "C8": -0.13, "C10": -0.13, "C12": -0.13, "C14": -0.13, "C16": -0.13, "C18": -0.1, "C20": -0.1}, "work_function_eV": {"the_layer_alone": 5.62, "with_it": 4.47}, "moment_of_the_cell_μB": 0.52, "wavenumbers_cm-1": "23 36 43 53 69 85 102 104 150 301 311 339 356 382 416 447 584 589 591 604 628 753 771 799 803 809 810 824 828 831 831 848 866 896 907 909 936 994 995 1002 1006 1044 1052 1055 1057 1110 1111 1242 1243 1345 1357 1357 1361 1406 1406 1415 1417 1882 1895 3148 3149 3150 3151 3159 3161 3162 3166 3171 3172", "to_the_nearest_spectators_Å": ["H15–Cl(l) 2.89", "H11–Cl(l) 2.90", "H9–Cl(l) 3.05"], "structure_Å": "Mo1 0.00 0.00 4.98; C2 -2.00 0.32 3.86; H3 -2.61 -0.51 3.51; C4 -2.11 0.98 5.12; H5 -2.82 0.74 5.90; C6 -1.14 2.02 5.16; H7 -0.98 2.71 5.98; C8 -0.42 2.01 3.93; H9 0.38 2.70 3.64; C10 -0.95 0.96 3.13; H11 -0.62 0.69 2.13; C12 0.65 -2.14 4.39; H13 -0.05 -2.88 4.03; C14 1.38 -1.20 3.60; H15 1.32 -1.10 2.52; C16 2.21 -0.42 4.46; H17 2.89 0.36 4.15; C18 2.00 -0.88 5.79; H19 2.49 -0.50 6.68; C20 1.04 -1.94 5.75; H21 0.67 -2.50 6.61; H22 0.48 0.83 6.37; H23 -0.85 -0.62 6.30; Cl(l) 2.09 1.46 1.43; Cl(l) -1.19 -2.05 1.39; Cl(l) 0.16 5.24 1.99"}, "notes": ["MoH2Cp2* is bound differently on the clean face (Mo to 1 Si; H to 1 Si), so the two faces' values are of unlike states."], "doubts": ["Some of these results are doubtful; see the notes after them."], "notes_on_the_results": {"doubts": ["MoH2Cp2*, with the layer, moves an atom of the slab by about 1.35 Å, so it doesn't simply lie on the face as that was cut.", "MoH2Cp2* has no bond to the surface, but a Bader charge of +0.47 e in rev-vdW-DF2. The energy of such a transfer of charge depends on the cell's area, and these functionals tend to overstate it.", "In rev-vdW-DF2 1 of 4 starts of MoH2Cp2* on the clean face didn't stay as they were. The lowest of those became MoHCp2* + H*, 0.60 eV below the given state, which may be short-lived."]}, "run_times": ["a search for a fragment's layers with the learned potential PET-MAD (136 atoms): 4,446 s on 16 vCPUs (AMD EPYC).", "anneals by molecular dynamics, and relaxations with a learned potential, and not DFT (122 atoms): 77 s on one shared H100.", "relaxations with a learned potential, and not DFT, 2 runs (122 to 145 atoms): 1 to 2 s each on one shared H100.", "rev-vdW-DF2 relaxation of a slab in our DFT code, 10 runs (122 to 145 atoms): 123 to 2,432 s each on 16 vCPUs (AMD EPYC, Intel Xeon).", "rev-vdW-DF2 single point on a slab in our DFT code, with a search for lower electronic states, 7 runs (122 to 145 atoms): 42 to 853 s each on 16 vCPUs (AMD EPYC, Intel Xeon).", "a search for a fragment's poses with the learned potential PET-MAD (135 atoms): 1,533 s on 16 vCPUs (AMD EPYC).", "a search for a fragment's poses among spectators with the learned potential PET-MAD (145 atoms): 2,594 s on 16 vCPUs (AMD EPYC).", "r²SCAN+rVV10 single point on a slab in our DFT code, with a search for lower electronic states, 4 runs (122 to 145 atoms): 146 to 661 s each on 16 vCPUs (AMD EPYC, Intel Xeon).", "optB88-vdW single point on a slab in our DFT code, with a search for lower electronic states, 4 runs (122 to 145 atoms): 45 to 274 s each on 16 vCPUs (AMD EPYC, Intel Xeon).", "RPBE single point on a slab in our DFT code, with a search for lower electronic states, 4 runs (122 to 145 atoms): 34 to 240 s each on 16 vCPUs (AMD EPYC, Intel Xeon).", "rev-vdW-DF2 force constants of an adsorbate by finite differences in our DFT code, 4 runs (145 atoms): 1,534 to 3,771 s each on 16 vCPUs (AMD EPYC, Intel Xeon).", "rev-vdW-DF2 relaxation with a molecule's height held in our DFT code, with the learned potential PET-MAD choosing the steps, 2 runs (145 atoms): 767 to 780 s each on 16 vCPUs (AMD EPYC)."]}